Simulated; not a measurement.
{"formula": "NaFeCl3", "space_group": "P2_1/m", "property": "effective masses", "method": {"name": "r²SCAN+U+rVV10 without spin–orbit coupling or phonons, as the bare bands' conductivity masses, averaged over each edge's carriers at 300 K", "program": "The DFT code and BoltzTraP2 26.3.1"}, "notes": ["A carrier's mass is the harmonic mean over directions.", "The distance to the next band is the least at one k-point, among the states within 0.1 eV of the edge.", "The moments are held in their order, which a real crystal may have lost at 300 K. Another order, even of nearly the same energy, can halve or double a heavy mass.", "Values are capped at 50 mₑ. A heavier mass is only rough, and the interpolation's noise can make it far too light.", "These masses can depend strongly on the U, and with the same U two codes differed by a quarter in one of our tests. Real carriers in such a crystal may hop as small polarons, which are left out.", "The remaining notes are on the crystal's structure and ground state.", "In our tests on five chlorides and bromides, the gap in r²SCAN with a U was up to 1.5 eV too narrow.", "r²SCAN+U+rVV10 can choose the wrong magnetic order, or give one to a crystal that really has none."], "caution": "Some of these results are doubtful; see the notes after them.", "values": {"electron_mass_mₑ": 16, "electron_masses_by_direction_mₑ": {"along b": 6.3, "along a": 36, "normal to the ab plane": "over 50"}, "electron_density_of_states_mass_mₑ": 13, "effective_density_of_conduction_states_at_300_K_per_cm3": 1.1e+21, "distance_to_the_next_conduction_band_of_its_spin_eV": 0.0, "hole_mass_mₑ": 25, "hole_masses_by_direction_mₑ": {"along b": 8.5, "along a": "over 50", "normal to the ab plane": "over 50"}, "hole_density_of_states_mass_mₑ": 21, "effective_density_of_valence_states_at_300_K_per_cm3": 2.5e+21, "distance_to_the_next_valence_band_of_its_spin_eV": 0.0}, "structure": {"cell": {"a": 6.912, "b": 3.764, "c": 8.876, "beta": 103.04}, "sites": [["Na", "2e", 0.2224, 0.25, 0.4486], ["Fe", "2e", 0.3579, 0.25, 0.84], ["Cl", "2e", 0.0251, 0.25, 0.6955], ["Cl", "2e", 0.5579, 0.25, 0.3341], ["Cl", "2e", 0.7024, 0.25, 0.9857]], "relaxed_in": "r²SCAN+U+rVV10 (U = 2.5 eV on Fe)", "starting_structure": "a calculated one from the Alexandria database"}, "ground_state": {"method": "r²SCAN+U+rVV10", "program": "dft", "energy_above_hull_meV_per_atom": 27, "magnetic_order": "antiferromagnetic", "kind_of_order_is_decided_in_this_method": false}, "notes_on_the_results": {"notes": ["Electrons: 6.34 mₑ along b, 35.5 along a and over 4600 normal to the ab plane, with a harmonic mean of 16.1. Their density-of-states mass, with all bands and valleys, is 12.6 mₑ. At the edge's own wavevector, the next band of its spin lies 0.04 eV higher. Among the states within 0.1 eV of the edge, that vertical distance falls to zero.", "Holes: 8.53 mₑ along b, 380 along a and 13000 normal to the ab plane, with a harmonic mean of 25.0. Their density-of-states mass, with all bands and valleys, is 21.4 mₑ. At the edge's own wavevector, the next band of its spin lies 0.03 eV lower. Among the states within 0.1 eV of the edge, that vertical distance falls to zero.", "The magnetic cell is twice as large as the crystal's primitive cell. That folds the bands, so the next band can be the same one, brought from another wavevector.", "The remaining notes are on the crystal's structure and ground state.", "The crystal's relaxation moved far from the starting structure.", "The crystal's relaxation began in space group P-1 with 10 atoms in the primitive cell, and ended within 0.03 Å of the higher symmetry of space group P2_1/m.", "Another structure of this formula, one built by analogy in space group R-3, lies 13 meV per atom below the crystal.", "The magnetic order is undecided, since the lowest states are too close to rank with confidence."], "on_the_method": {"known_error": "We have no test on magnets or on bands as narrow as its electrons' and holes', whose masses depend strongly on the functional and the U, and whose real carriers often hop as small polarons."}}, "run_times": {"this_property": ["r²SCAN+U+rVV10 single point with band energies, 6 runs (20 atoms, 96 k-points, spin-polarised): from 35 s (bands at 2 k-points) to 2.7 min (bands at 320 k-points) on 16 vCPUs (Intel Xeon), summing to 8.0 min.", "BoltzTraP2, band interpolation and Boltzmann transport (20 atoms, 16 bands, 329 irreducible k-points): 5 s on 4 vCPUs (AMD EPYC).", "Together these used 2.1 vCPU-hours."]}}